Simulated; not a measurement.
{"formula": "CdGaSbS", "space_group": "R3m", "property": "point defect", "of": {"defect": "C on Sb's site"}, "method": {"name": "r²SCAN+rVV10 supercell at one k-point, searched from several starting structures in PBEsol, corrected for its size, and set against HSE06's band edges", "program": "VASP 6.6.1, with our DFT code for the band edges and the permittivity, and pydefect 0.10.1 for the correction", "known_error": "Twenty-four acceptors' levels were 0.26 eV from measured ones on average, and mostly too deep; formation energies were 0.5 eV off for Schottky and Frenkel pairs, nearly all in halides, and a like calculation of neutral oxygen vacancies was 0.8 eV off."}, "notes": ["Charges from +1 to −1 were calculated, in a supercell of 48 atoms whose images lie 11.2 Å apart. There, at one mean-value k-point, away from Γ, VASP relaxed ten defect structures with PBEsol, and then, with r²SCAN+rVV10, the best at each charge that the defect held. A relaxation stops, often at its first step in the second functional, once it is predicted to gain under 4 meV more in the first or 8 meV in the second, and that gain is counted. One that runs out of steps may have up to 50 meV left. The size correction (after Kumagai and Oba) uses a static permittivity of 11.7 to 12.4 by axis.", "Only the nearest neighbours are listed, so longer bonds may be left out.", "The remaining notes are on the crystal's structure and ground state.", "Without spin–orbit coupling, a narrow gap in r²SCAN+rVV10 of a compound of Sb, Te, Hg or Tl can be too wide as well as too narrow.", "With spin–orbit coupling a gap in r²SCAN+rVV10 is usually too narrow, so it needn't be nearer the real one than the gap without."], "caution": "Some of these results are doubtful; see the notes after them.", "values": {"host_band_gap_eV": 0.91, "stable_charges": [0, -1], "transition_levels": [{"charges": "0/-1", "above_valence_band_eV": 0.03, "below_conduction_band_eV": 0.88, "kind": "shallow acceptor"}], "formation_energy_with_fermi_level_at_valence_band_top_eV": {"0": 2.47, "-1": 2.5}, "formation_energy_with_fermi_level_in_mid_gap_eV": 2.05, "growth_for_these_energies": {"favours_the_defect": "most", "chemical_potentials_from_elements_at_0_K_eV": {"C": 0.0, "Sb": -0.41}, "in_equilibrium_with": ["the phases into which the crystal would decompose, in its place", "elemental C", "elemental Ga", "solid GaSb from the Materials Project"]}}, "structure": {"cell": {"a": 4.239, "c": 20.65}, "sites": [["Cd", "3a", 0, 0, 0], ["Ga", "3a", 0, 0, 0.489], ["Sb", "3a", 0, 0, 0.8655], ["S", "3a", 0, 0, 0.3762]], "relaxed_in": "r²SCAN+rVV10", "starting_structure": "a calculated one, made by putting other elements into a structure from the Materials Project or the Crystallography Open Database and relaxing it with the learned potential PET-OMat"}, "ground_state": {"method": "r²SCAN+rVV10", "program": "our DFT code", "energy_above_hull_meV_per_atom": 14, "magnetic_order": "none"}, "repeats": [{"of": "the study of a defect", "report": ["With r²SCAN+rVV10, our DFT code recomputed the charge states that are stable or nearly so, on VASP's structures, with its own PAW files and elemental energies. The conditions of growth, the permittivity and HSE06's shift of the band edges weren't recomputed. Our DFT code's orbitals weren't examined, so VASP's runs decide which states count, and which of them move with a band edge. VASP's values are in brackets. Counting from the valence-band top, it has (0/−1) shallow, about 0.029 eV from the valence-band top by a hydrogen-like model (shallow, about 0.029 eV from the valence-band top by a hydrogen-like model). The defect's formation energy in mid-gap is 2.11 eV (2.05 eV). A shallow level comes from our DFT code's own mass, but the search for a deeper state wasn't repeated.", "VASP finds no donor level, and the states that our DFT code repeated give none. A shallow level is a hydrogen-like estimate from our DFT code's own mass, and the search for a deeper state wasn't repeated."], "run_times": {"this_calculation": ["Our DFT code, r²SCAN+rVV10 single point, 2 runs (48 atoms, 1 k-point): 30 s (charged cell) and 36 s on 4 vCPUs (Intel Xeon).", "pydefect, finite-size charge corrections: 2 s on 4 vCPUs (AMD EPYC).", "Our DFT code, r²SCAN+rVV10 single point with band energies, 2 runs (4 atoms, 196 k-points): 9 s (bands at 4 k-points) and 11 s (bands at 26 k-points) on 4 vCPUs (Intel Xeon).", "Together these used 5.9 vCPU-minutes."]}}], "notes_on_the_results": {"notes": ["Aligned by the mean electrostatic potential, HSE06's valence-band top lies 0.17 eV below r²SCAN+rVV10's, and its conduction-band bottom 0.23 eV above r²SCAN+rVV10's, whose gap is 0.50 eV with the supercell's settings. These values leave out spin–orbit coupling, which narrows the ground state's gap by 0.20 eV. Unless it is said below, a deep level stays put while those edges move, so its depth changes by that edge's shift.", "The level (0/−1) is shallow: no deeper state of its hole was found by a search that began in PBEsol, and a hydrogen-like model with a calculated band mass of 0.32 free-electron masses binds it by roughly 0.029 eV.", "At a charge of −1, it has 3 Ga at 2.04 Å and 1 Cd at 2.28 Å, where Sb had 3 Ga at 2.60 Å and 1 Cd at 2.78 Å.", "These energies put the crystal 14 meV per atom above its competing phases of other formulas, which is within the functional's error, so it is taken as level with them, which narrows the chemical potentials' range or fixes them.", "With the Fermi level at the valence-band top, the formation energy is 4.87 eV at a charge of +1. By these runs that charge is never stable, and in a larger cell the defect may not keep it."]}, "run_times": {"this_property": ["Our DFT code, r²SCAN single point, 2 runs (4 atoms): 6 s (108 k-points) and 8 s (392 k-points) on 4 vCPUs (AMD EPYC).", "Our DFT code, r²SCAN single point with band energies, 4 runs (4 atoms): from 5 s (196 k-points, bands at 4 k-points) to 13 s (242 k-points, bands at 150 k-points) on 4 vCPUs (AMD EPYC), summing to 32 s.", "Our DFT code, HSE06 single point with band energies (4 atoms, 196 k-points, bands at 1 k-point): 36 s on 16 vCPUs (AMD EPYC).", "Our DFT code, r²SCAN DFPT Γ-point phonons, permittivity and Born charges with their ground state (4 atoms, 392 k-points, further k-points of its own for the field's response): 1.7 min on 4 vCPUs (AMD EPYC).", "pydefect, finite-size charge corrections, 9 runs: 2 to 3 s each on 4 vCPUs (AMD EPYC), summing to 20 s.", "Its runs, timed or not, include those on the perfect crystal, and any on an element, but not those behind its hull of competing phases."]}}